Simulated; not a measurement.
{"formula": "Cs2NpSe2Br2", "space_group": "I4/mmm", "property": "effective masses", "method": {"name": "r²SCAN+rVV10 without spin–orbit coupling or phonons, as the bare bands' conductivity masses, averaged over each edge's carriers at 300 K", "program": "The DFT code and BoltzTraP2 26.3.1", "known_error": "We have no test on magnets or on bands as narrow as its electrons', whose masses depend strongly on the functional, and whose real carriers often hop as small polarons."}, "notes": ["A carrier's mass is the harmonic mean over directions.", "The distance to the next band is the least at one k-point, among the states within 0.1 eV of the edge.", "The masses are averaged over magnetic domains.", "The moments are held in their order, which a real crystal may have lost at 300 K. Another order, even of nearly the same energy, can halve or double a heavy mass.", "Values are capped at 50 mₑ. A heavier mass is only rough, and the interpolation's noise can make it far too light.", "The magnetic cell is 4 times as large as the crystal's primitive cell. That folds the bands, so the next band can be the same one, brought from another wavevector.", "In reality an actinide's 5f bands are much changed by spin–orbit coupling and by correlation, which are left out, so the figures for any edge that is made of them are only a rough guide.", "The remaining notes are on the crystal's structure and ground state.", "A partly filled 5f shell has several states in r²SCAN, and a calculation can end in one that is up to 0.1 eV per atom above the lowest, with another gap and another ranking of the magnetic orders.", "The ground state's moments on neptunium are the spins alone, without the orbital moments that spin–orbit coupling brings. The real moments on neptunium, and their order, may be quite different, or they may vanish.", "r²SCAN puts the filled 5f levels of neptunium too high and the empty ones too low, so the real gap may be much wider than r²SCAN's.", "r²SCAN+rVV10 can choose the wrong magnetic order, or give one to a crystal that really has none."], "caution": "Some of these results are doubtful; see the notes after them.", "values": {"electron_mass_mₑ": 9.6, "electron_masses_by_direction_mₑ": {"in the ab plane": 6.4, "along c": "over 50"}, "electron_density_of_states_mass_mₑ": 9.4, "effective_density_of_conduction_states_at_300_K_per_cm3": 7.3e+20, "distance_to_the_next_conduction_band_of_its_spin_eV": 0.01, "hole_mass_mₑ": 0.68, "hole_masses_by_direction_mₑ": {"in the ab plane": 0.45, "along c": "over 50"}, "hole_density_of_states_mass_mₑ": 1.6, "effective_density_of_valence_states_at_300_K_per_cm3": 5.1e+19, "distance_to_the_next_valence_band_of_its_spin_eV": 0.42}, "structure": {"cell": {"a": 5.493, "c": 18.04}, "sites": [["Cs", "4e", 0, 0, 0.3605], ["Np", "2a", 0, 0, 0], ["Se", "4c", 0, 0.5, 0], ["Br", "4e", 0, 0, 0.1601]], "relaxed_in": "r²SCAN+rVV10", "starting_structure": "a calculated one from the Alexandria database"}, "ground_state": {"method": "r²SCAN+rVV10", "program": "dft", "energy_above_hull_meV_per_atom": 76, "magnetic_order": "antiferromagnetic"}, "notes_on_the_results": {"notes": ["Electrons: 6.44 mₑ in the ab plane and 410 along c, with a harmonic mean of 9.58. Their density-of-states mass, with all bands and valleys, is 9.42 mₑ. At the edge's own wavevector, the next band of its spin lies 0.15 eV higher. Among the states within 0.1 eV of the edge, that vertical distance falls to about 0.01 eV.", "Holes: 0.45 mₑ in the ab plane and 9500 along c, with a harmonic mean of 0.68. Their density-of-states mass, with all bands and valleys, is 1.62 mₑ. At the edge's own wavevector, the next band of its spin lies 0.53 eV lower. Among the states within 0.1 eV of the edge, that vertical distance falls to about 0.42 eV.", "The gap of these bands, 0.63 eV, is well under HSE06's, 1.22, so their edges may be other states than the real ones, or have other shapes.", "A check of the slopes at some points suggests that the interpolation makes the electrons about 9% too heavy.", "The remaining notes are on the crystal's structure and ground state.", "The ground state's band edges weren't searched for again with spin–orbit coupling, so its gap with that may be too wide."]}, "run_times": {"this_property": ["r²SCAN+rVV10 single point with band energies, 6 runs (28 atoms, 36 k-points, spin-polarised): from 13 min (bands at 1 k-point) to 33 min (bands at 320 k-points) on 16 vCPUs (Intel Xeon), summing to 2.3 h.", "BoltzTraP2, band interpolation and Boltzmann transport (28 atoms, 18 bands, 522 irreducible k-points): 5 s on 4 vCPUs (AMD EPYC).", "Together these used 37 vCPU-hours."]}}